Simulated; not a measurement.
{"formula": "Sr2Cu6P3", "space_group": "P-62m", "property": "optical response and colour of a metal", "method": {"name": "r²SCAN", "program": "dft", "known_error": "In our tests on 21 metals, its reflectance near 633 nm missed the measured one by 4 percentage points in the median, but by 19 to 28 in copper, TiN and AuAl₂, and in an earlier test by 38 in VN."}, "notes": ["The spectrum is that of independent particles, without local fields or spin–orbit coupling. The free electrons' damping isn't calculated, but taken as 0.1 eV. The transitions between bands are smeared by 0.1 eV, and their lifetimes, which would smooth peaks and dips, are left out.", "A reflectance is a flat surface's at normal incidence, and the colour is that of its mirror reflection in daylight. They and ε are means over polarisations. The film is free-standing and has that mean ε, and the sunlight is AM1.5G. The sphere is far smaller than the wavelength, and a value for a range is a mean over photon energy. The dip is the lowest clear local minimum from 390 to 750 nm, and its place is only rough.", "The lowest plasmon is taken as the first energy at which ε₁ rises through zero with an ε₂ under 2, or under 5 if that zero is sharp. The strongest peak of energy loss can lie far higher. Over 8 eV ε₁ often grazes zero, so the plasmon can be many eV wide, and another zero could have counted. Its energy hasn't been tested against measurement."], "caution": "Some of these results are doubtful; see the notes after them.", "structure": {"cell": {"a": 7.444, "c": 4.051}, "sites": [["Sr", "2c", "1/3", "2/3", 0], ["Cu", "3f", 0.1954, 0, 0], ["Cu", "3g", 0.7677, 0, 0.5], ["P", "3g", 0.3482, 0, 0.5]], "relaxed_in": "r²SCAN", "starting_structure": "a calculated one from the Alexandria database"}, "values": {"unscreened_plasma_energy_of_free_electrons_eV": 2.69, "least_unscreened_plasma_energy_over_polarisations_eV": 1.0, "polarisation_of_plasmon_and_onset": "along c", "lowest_plasmon_eV": 14.18, "interband_onset_eV": 0.39, "reflectance_percent": {"450 nm": 44, "550 nm": 37, "633 nm": 43, "650 nm": 42}, "permittivity_at_633_nm": {"ε1": 7.1, "ε2": 13}, "dip_in_reflectance": {"wavelength_nm": 520, "reflectance_percent": 35}, "interband_ε2": {"0.5 eV": 9.5, "0.75 eV": 12, "1 eV": 11, "1.25 eV": 12, "1.5 eV": 13, "2 eV": 14, "3 eV": 12, "5 eV": 6.2}, "colour_CIELAB": {"L*": 68, "a*": 9, "b*": -5, "C*": 10}, "sunlight_absorbed_by_an_opaque_piece_percent": 56, "daylight_through_a_10_nm_film_percent": 37, "width_of_hyperbolic_range_eV": 0.29, "absorption_of_a_small_sphere_in_water_um2_per_um3": {"400 to 700 nm": 15, "700 to 1350 nm": 5.9}, "mean_interband_ε2_from_800_to_2500_nm": 12}, "ground_state": {"method": "r²SCAN", "program": "dft", "energy_above_hull_meV_per_atom": 52, "magnetic_order": "none"}, "notes_on_the_results": {"notes": ["The free electrons' plasma energy is 2.69 eV (1.0 across c and 4.4 along c). The plasmon is given for light polarised along c, where the crystal conducts best. That polarisation's ε₁ first rises through zero at 0.89 eV, but with an ε₂ of 14 that is too damped to count as a plasmon. The lowest zero that is sharp, or has little loss, is the plasmon at 14.18 eV.", "Up to 8 eV, the mean ε₂ of the transitions between bands has local peaks of 16 at 0.6 eV, 14 at 2.0 eV and 15 at 2.8 eV. For light polarised along c, the ε₂ of the transitions between bands first reaches 1 at 0.39 eV. A clear window, in which it stays under 1 just above the plasmon, is looked for only where the plasmon lies under 5 eV.", "At 633 nm, depending on the polarisation, it reflects 44% across c and 39% along c, a contrast of 6 points by the unrounded values.", "Between 0.5 and 5 eV, a small sphere of it in water absorbs with its most prominent peak at 2.24 eV, where its cross-section for each volume is 15 μm² per μm³ and ε is 2.7 + 6.5i for the polarisation that absorbs most. By 5 eV that cross-section has risen further, to 55. The sphere's plasmon needs ε₁ near −3.5 and a small ε₂.", "From 0.3 eV, the lowest energy that is looked at, to 0.59 eV the crystal is hyperbolic: ε₁ is negative for one polarisation and positive for another, and in both larger in size than ε₂. The loss matters least at 0.40 eV, where ε is 21 + 9.0i across c and −95 + 30i along c. Its upper end is set by the positive ε₁, and just beyond it ε is 20 + 21i across c.", "r²SCAN puts the filled d bands of Cu too high, so any transitions from them begin too low, in a true metal by some tenths of an eV. Its free electrons move almost only along one direction. Such a metal often opens a gap by a Peierls distortion, which needs a larger cell or less symmetry than the relaxation allows."]}, "run_times": {"this_property": ["r²SCAN single point with independent-particle optics (11 atoms, 396 k-points, 144 bands, k·p interpolation between the k-points): 1.8 min on 4 vCPUs (AMD EPYC)."]}}